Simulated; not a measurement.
{"material": "amorphous SiO₂/largely crystalline HfO₂ with an oxide layer of 75% Ta and 25% Mo", "family": "dipole layers between amorphous silica and largely crystalline hafnia", "design": {"dopant": "Mo", "codopant": "Ta", "share": 75}, "added_cations_1e14_per_cm2": {"Mo": 1.81, "Ta": 5.44}, "method": "Learned potentials made this structure. NEP89 quenched the two films, and PET-MAD relaxed them, and then, with every mass set to 25 u, melted the middle of the stack at 5000 K, held it at 3200 K for 4.5 ps, cooled it to 1400 K in 9 ps and then to 100 K, and relaxed it. r²SCAN at 500 eV (PAW, Γ point, dipole correction) then relaxed it for up to 12 steps, towards 0.12 eV/Å. Atoms tagged 0 stayed where the potentials put them, and those tagged 2 moved as one body. The undoped stacks' and crystalline oxides' values were calculated beforehand in the DFT code, with the same PAW files. A threshold shift is the vacuum step of a blank, which is the same stack with a layer of HfO₂, less this stack's.", "check_against_measurements": "This method missed its check: for six elements, differences between mean shifts were 0.32 V off, where 0.25 was allowed and predicting no change gives 0.44. That supports a large change's direction, and not its size. The other quantities are unchecked. No measured shift was compared for Mo.", "limits": "There is no silicon channel, gate metal or fixed charge, and the layer was put at the interface by hand. The potentials have no explicit long-range electrostatics. PET-MAD's energies favour large dipoles more than r²SCAN's do, so it probably exaggerates differences between layers. The slab's free faces can set its gap. The melt's height is fixed by an assumed volume for each oxide, which the added thickness mostly repeats.", "note": "This is one small glass. Its step scatters from glass to glass by 0.6 to 1.2 V, depending on the layer, so only the mean of many is a prediction. A state's shares are as the DFT code divides it among the atoms, and another division would give other shares.", "zero_of_the_shifts": "The blank only adds HfO₂ to HfO₂, which should shift nothing, yet its vacuum step lies 0.26 ± 0.05 V from that of the stack with no layer, for an unknown cause. So the zero of these shifts is unsure by about that much, and those from the blank were mostly more negative than the measured ones.", "threshold_shift_of_all_cells_V": {"mean": -0.332, "standard_error": 0.071, "cells": 123, "mean_from_the_stack_with_no_layer": -0.061}, "r2SCAN": {"vacuum_step_hafnia_less_silica_eV": -0.282, "slab_gap_eV": 2.383, "highest_filled_state_shares": {"O": 0.94, "Si": 0.0, "Hf": 0.04, "Mo": 0.0, "Ta": 0.02}, "lowest_empty_state_shares": {"O": 0.41, "Si": 0.02, "Hf": 0.0, "Mo": 0.56, "Ta": 0.02}, "threshold_shift_V": -0.684, "largest_force_left_eV_per_angstrom": 0.111, "dopants": {"Mo": {"effective_coordination_number": 3.69, "oxygen_bond_angstrom": 1.749, "share_of_its_oxygens_on_Si": 0.5, "share_of_its_oxygens_on_Hf": 0.0}, "Ta": {"effective_coordination_number": 5.01, "oxygen_bond_angstrom": 1.953, "share_of_its_oxygens_on_Si": 0.17, "share_of_its_oxygens_on_Hf": 0.46}}, "Si_O_Si_bridges": 43, "oxygens_on_one_Si": 10, "O_O_bonds": 0}, "HSE06_on_that_structure": {"vacuum_step_hafnia_less_silica_eV": -0.329, "slab_gap_eV": 3.43}, "structure_from_the_learned_potentials": {"cell_angstrom": [10.5, 10.5, 30.0], "elements": "O Si Si Si O O O Si O O O O O O O Si O O Si Si O O Si O O Si O O Si O Si O Si O Si O O O Si O O O O O Si Si O O O Si O O O O Si O O Si O O O O O Si O Si O Si Si Si O O O O Hf O O O Hf Hf O Hf O Hf Hf O O Hf O O O O Hf O O O O Hf Hf O O O Hf O O Hf O O O O Hf O Hf Hf O O Hf Hf Hf O O O O O O O O O Hf O O Hf Hf Hf Hf O O O O Hf O O O O O Mo O Mo Ta O O O O O O O O O Ta O O O Ta Ta O O O Ta Ta O O O O", "tags": "00010101100101010011101101110001011110000001000010010101011110101100010112121211111222221212111212222222112122211212121121221211112122121122211111111111111111111111111111111", "positions_angstrom": [[7.743, 0.365, 5.665], [9.655, 6.299, 8.284], [7.18, 1.645, 6.54], [9.024, 5.993, 11.23], [1.966, 5.513, 5.867], [2.748, 3.785, 9.867], [10.245, 7.582, 7.499], [2.648, 9.566, 10.387], [4.073, 10.124, 11.061], [6.762, 8.245, 5.471], [7.498, 1.3, 8.118], [10.428, 2.25, 10.754], [8.402, 5.485, 7.633], [5.137, 9.316, 13.741], [0.429, 5.288, 8.205], [9.589, 8.047, 13.131], [3.124, 0.401, 6.891], [3.268, 7.054, 7.629], [9.311, 1.443, 13.955], [3.711, 6.917, 11.075], [6.628, 6.636, 14.345], [9.973, 4.476, 5.914], [8.872, 8.07, 16.182], [3.793, 10.481, 16.414], [5.882, 6.712, 7.458], [10.257, 3.39, 11.864], [9.867, 6.601, 12.459], [7.189, 10.215, 10.298], [1.796, 0.036, 7.761], [5.55, 1.588, 6.341], [4.544, 6.226, 8.216], [9.669, 10.394, 10.252], [3.195, 3.532, 8.308], [9.346, 6.678, 9.812], [2.678, 4.088, 11.475], [2.475, 6.657, 16.534], [5.515, 4.675, 12.779], [1.057, 1.199, 8.656], [6.973, 10.341, 8.667], [4.412, 6.795, 5.331], [4.245, 4.676, 7.834], [9.366, 8.758, 5.479], [4.045, 2.17, 8.417], [1.675, 9.076, 15.636], [7.913, 9.271, 6.06], [8.308, 4.665, 6.236], [7.144, 5.593, 5.432], [2.264, 9.379, 8.807], [7.437, 6.289, 11.504], [2.872, 6.86, 6.052], [5.365, 10.351, 8.309], [4.615, 6.569, 9.781], [7.734, 9.245, 7.708], [2.588, 8.052, 10.924], [6.051, 6.814, 5.846], [1.599, 0.142, 10.986], [7.751, 3.126, 6.21], [8.475, 10.199, 11.342], [0.509, 8.811, 13.25], [0.125, 0.555, 14.494], [0.347, 4.508, 15.698], [1.903, 3.441, 7.296], [9.164, 4.402, 11.234], [0.908, 4.65, 6.773], [1.164, 4.093, 12.014], [1.189, 9.828, 14.302], [0.64, 10.018, 6.79], [0.274, 8.526, 6.299], [4.538, 0.976, 7.459], [0.432, 0.892, 10.129], [1.712, 7.989, 5.661], [8.542, 0.687, 12.673], [6.322, 2.425, 19.319], [2.136, 5.85, 22.848], [9.83, 2.267, 20.506], [10.109, 2.355, 22.641], [6.906, 0.982, 17.252], [2.137, 9.351, 22.85], [4.739, 2.289, 20.545], [4.518, 5.951, 20.601], [5.751, 9.438, 18.969], [9.951, 5.714, 20.45], [3.44, 7.605, 20.814], [3.603, 9.349, 24.248], [6.267, 0.606, 23.146], [7.382, 2.358, 22.849], [4.855, 5.856, 22.664], [6.267, 7.604, 23.146], [4.262, 4.921, 15.237], [4.898, 0.603, 24.62], [9.781, 2.824, 13.285], [7.713, 4.106, 24.665], [9.914, 9.475, 20.493], [3.507, 3.975, 20.77], [8.734, 3.918, 20.344], [7.38, 9.356, 22.851], [0.286, 10.038, 18.728], [3.603, 2.349, 24.248], [8.86, 2.354, 24.229], [10.152, 7.605, 24.595], [7.711, 0.607, 24.664], [10.108, 5.854, 22.641], [3.602, 5.85, 24.246], [4.854, 9.355, 22.665], [8.991, 1.522, 18.636], [1.987, 0.581, 19.28], [2.455, 7.599, 24.664], [8.669, 0.652, 20.894], [2.455, 4.1, 24.664], [4.898, 7.601, 24.621], [1.023, 0.6, 23.129], [10.076, 7.112, 16.702], [9.963, 0.745, 17.122], [1.023, 4.099, 23.126], [0.888, 2.34, 19.207], [2.454, 0.599, 24.669], [7.087, 4.405, 19.121], [8.86, 5.853, 24.228], [2.147, 3.939, 19.318], [0.173, 7.589, 20.826], [10.153, 4.101, 24.597], [6.022, 7.614, 20.961], [10.15, 0.604, 24.596], [4.898, 4.103, 24.622], [5.996, 4.282, 20.964], [4.856, 2.356, 22.665], [8.276, 9.126, 19.41], [2.551, 10.434, 13.586], [4.527, 9.232, 20.597], [3.314, 5.64, 18.864], [2.137, 2.348, 22.85], [6.93, 7.744, 18.825], [1.022, 7.601, 23.126], [8.858, 9.354, 24.228], [7.204, 0.523, 19.284], [7.382, 5.855, 22.849], [0.78, 4.161, 21.008], [5.975, 0.563, 21.021], [7.713, 7.604, 24.663], [6.267, 4.105, 23.147], [10.108, 9.354, 22.641], [3.43, 2.14, 18.764], [0.807, 0.521, 21.01], [2.897, 9.246, 18.622], [8.874, 7.957, 14.553], [6.144, 6.279, 12.79], [4.695, 7.521, 16.924], [4.249, 10.474, 12.925], [3.224, 8.795, 16.854], [2.825, 2.548, 14.83], [0.549, 5.247, 18.724], [8.653, 1.729, 15.425], [9.226, 9.602, 16.498], [5.114, 1.411, 13.328], [5.645, 4.243, 17.347], [8.041, 3.732, 17.435], [8.24, 6.226, 19.48], [7.533, 7.654, 16.946], [4.271, 5.59, 17.156], [3.028, 5.645, 11.677], [4.922, 2.303, 16.036], [3.473, 0.509, 20.678], [0.816, 5.726, 16.842], [4.61, 3.375, 14.218], [1.49, 1.117, 17.047], [6.535, 3.285, 14.596], [4.809, 7.399, 12.19], [3.095, 2.089, 16.582], [6.915, 2.646, 16.398], [2.666, 3.971, 17.192], [3.597, 3.226, 12.454], [5.707, 6.064, 18.875], [8.59, 8.747, 12.042]]}, "structure_after_r2SCAN": {"cell_angstrom": [10.5, 10.5, 30.0], "elements": "O Si Si Si O O O Si O O O O O O O Si O O Si Si O O Si O O Si O O Si O Si O Si O Si O O O Si O O O O O Si Si O O O Si O O O O Si O O Si O O O O O Si O Si O Si Si Si O O O O Hf O O O Hf Hf O Hf O Hf Hf O O Hf O O O O Hf O O O O Hf Hf O O O Hf O O Hf O O O O Hf O Hf Hf O O Hf Hf Hf O O O O O O O O O Hf O O Hf Hf Hf Hf O O O O Hf O O O O O Mo O Mo Ta O O O O O O O O O Ta O O O Ta Ta O O O Ta Ta O O O O", "tags": "00010101100101010011101101110001011110000001000010010101011110101100010112121211111222221212111212222222112122211212121121221211112122121122211111111111111111111111111111111", "positions_angstrom": [[7.743, 0.365, 5.665], [9.655, 6.299, 8.284], [7.18, 1.645, 6.54], [8.961, 5.947, 11.154], [1.966, 5.513, 5.867], [2.66, 3.811, 9.802], [10.245, 7.582, 7.499], [2.621, 9.536, 10.386], [4.093, 9.999, 10.987], [6.762, 8.245, 5.471], [7.498, 1.3, 8.118], [10.296, 2.164, 10.687], [8.402, 5.485, 7.633], [5.432, 9.31, 13.615], [0.429, 5.288, 8.205], [9.612, 7.892, 13.0], [3.124, 0.401, 6.891], [3.268, 7.054, 7.629], [9.253, 1.386, 13.788], [3.609, 6.89, 11.065], [6.402, 6.499, 14.37], [9.973, 4.476, 5.914], [8.832, 7.914, 15.979], [3.628, 10.436, 16.166], [5.882, 6.712, 7.458], [10.137, 3.35, 11.75], [9.957, 6.489, 12.284], [7.187, 10.157, 10.268], [1.796, 0.036, 7.761], [5.55, 1.588, 6.341], [4.544, 6.226, 8.216], [9.7, 10.264, 10.182], [3.195, 3.532, 8.308], [9.251, 6.706, 9.766], [2.567, 4.077, 11.398], [2.41, 6.663, 16.186], [5.442, 4.645, 12.614], [1.057, 1.199, 8.656], [6.973, 10.341, 8.667], [4.412, 6.795, 5.331], [4.245, 4.676, 7.834], [9.366, 8.758, 5.479], [4.045, 2.17, 8.417], [1.509, 9.039, 15.516], [7.913, 9.271, 6.06], [8.308, 4.665, 6.236], [7.144, 5.593, 5.432], [2.264, 9.379, 8.807], [7.42, 6.284, 11.564], [2.872, 6.86, 6.052], [5.365, 10.351, 8.309], [4.562, 6.55, 9.79], [7.734, 9.245, 7.708], [2.481, 8.018, 10.895], [6.051, 6.814, 5.846], [1.607, 0.155, 10.974], [7.751, 3.126, 6.21], [8.492, 10.084, 11.266], [0.48, 8.731, 13.111], [0.13, 0.546, 14.217], [0.136, 4.782, 15.178], [1.903, 3.441, 7.296], [9.086, 4.358, 11.046], [0.908, 4.65, 6.773], [1.065, 3.998, 11.931], [1.152, 9.771, 14.137], [0.64, 10.018, 6.79], [0.274, 8.526, 6.299], [4.538, 0.976, 7.459], [0.408, 0.837, 10.104], [1.712, 7.989, 5.661], [8.491, 0.604, 12.543], [6.06, 2.292, 18.956], [1.828, 5.725, 22.504], [9.557, 2.136, 20.178], [9.801, 2.23, 22.298], [6.719, 0.798, 16.915], [1.828, 9.226, 22.507], [4.482, 2.198, 20.206], [4.219, 5.854, 20.285], [5.486, 9.335, 18.633], [9.684, 5.599, 20.085], [3.148, 7.493, 20.478], [3.294, 9.224, 23.905], [5.958, 0.481, 22.803], [7.074, 2.233, 22.505], [4.546, 5.731, 22.32], [5.958, 7.479, 22.803], [4.098, 4.853, 14.977], [4.589, 0.478, 24.277], [9.603, 2.816, 13.156], [7.404, 3.981, 24.321], [9.641, 9.342, 20.153], [3.226, 3.88, 20.438], [8.472, 3.796, 20.031], [7.071, 9.231, 22.508], [0.07, 9.895, 18.407], [3.294, 2.224, 23.905], [8.551, 2.23, 23.885], [9.843, 7.48, 24.252], [7.403, 0.482, 24.32], [9.799, 5.729, 22.298], [3.293, 5.725, 23.902], [4.546, 9.23, 22.322], [8.751, 1.377, 18.341], [1.734, 0.483, 18.975], [2.146, 7.474, 24.321], [8.387, 0.515, 20.574], [2.146, 3.975, 24.32], [4.589, 7.476, 24.278], [0.714, 0.475, 22.786], [10.086, 7.126, 16.645], [9.764, 0.607, 16.86], [0.714, 3.974, 22.783], [0.625, 2.218, 18.873], [2.146, 0.474, 24.326], [6.841, 4.3, 18.842], [8.551, 5.728, 23.885], [1.849, 3.834, 19.003], [-0.106, 7.464, 20.488], [9.844, 3.976, 24.254], [5.718, 7.509, 20.613], [9.841, 0.479, 24.253], [4.589, 3.978, 24.279], [5.71, 4.13, 20.628], [4.547, 2.231, 22.322], [8.014, 8.994, 19.059], [2.618, 10.18, 13.482], [4.245, 9.125, 20.262], [3.044, 5.543, 18.519], [1.829, 2.223, 22.507], [6.65, 7.635, 18.46], [0.713, 7.476, 22.783], [8.55, 9.229, 23.885], [6.944, 0.387, 18.971], [7.073, 5.73, 22.506], [0.502, 4.037, 20.663], [5.687, 0.448, 20.675], [7.404, 7.479, 24.32], [5.958, 3.98, 22.804], [9.799, 9.229, 22.298], [3.182, 2.073, 18.436], [0.52, 0.405, 20.667], [2.703, 9.148, 18.364], [8.865, 7.617, 14.374], [6.04, 6.25, 12.767], [4.627, 7.457, 16.73], [4.33, 10.316, 12.841], [3.116, 8.728, 16.62], [2.669, 2.478, 14.549], [0.282, 5.114, 18.376], [8.569, 1.62, 15.242], [9.064, 9.495, 16.099], [5.026, 1.358, 13.092], [5.426, 4.132, 17.083], [7.838, 3.614, 17.188], [7.952, 6.114, 19.18], [7.464, 7.48, 16.679], [4.112, 5.538, 16.897], [2.886, 5.63, 11.643], [4.74, 2.208, 15.767], [3.199, 0.424, 20.359], [0.771, 5.662, 16.52], [4.492, 3.302, 14.016], [1.282, 1.047, 16.741], [6.428, 3.183, 14.384], [4.671, 7.38, 12.206], [2.886, 2.007, 16.308], [6.727, 2.513, 16.176], [2.321, 3.903, 16.849], [3.547, 3.179, 12.262], [5.44, 5.942, 18.58], [8.594, 8.64, 11.963]]}, "run_times": ["melt and quench of 2 cells with the learned potential PET-MAD, 64 runs (173 atoms): 2,261 to 5,002 s each on 4 vCPUs (AMD EPYC, Intel Xeon).", "r²SCAN relaxation, 128 runs (173 atoms): 143 to 1,154 s each on 16 vCPUs (AMD EPYC, Intel Xeon).", "HSE06 single point, 4 runs (173 atoms): 465 to 1,065 s each on 16 vCPUs (AMD EPYC, Intel Xeon)."]}